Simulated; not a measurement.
{"formula": "NaCd2ScF8", "space_group": "Cmmm", "property": "effective masses", "method": {"name": "r²SCAN without spin–orbit coupling or phonons, as the bare bands' conductivity masses, averaged over each edge's carriers at 300 K", "program": "The DFT code and BoltzTraP2 26.3.1", "known_error": "We have no test on bands as narrow as its holes', whose masses depend strongly on the functional, and whose real carriers often hop as small polarons, while in our tests the electrons' masses of 12 semiconductors were 8% off HSE06's."}, "notes": ["A carrier's mass is the harmonic mean over directions.", "The distance to the next band is the least at one k-point, among the states within 0.1 eV of the edge.", "Values are capped at 50 mₑ. A heavier mass is only rough, and the interpolation's noise can make it far too light.", "Coordinates of k are in the reciprocal axes of the conventional cell.", "The remaining notes are on the crystal's structure and ground state.", "The gap of a halide in r²SCAN is typically 25 to 35% too narrow, by our tests."], "structure": {"cell": {"a": 7.086, "b": 7.132, "c": 6.897}, "sites": [["Na", "2a", 0, 0, 0], ["Cd", "4l", 0, 0.5, 0.2463], ["Sc", "2d", 0, 0, 0.5], ["F", "4g", 0.3057, 0, 0], ["F", "4h", 0.2904, 0, 0.5], ["F", "8n", 0, 0.1898, 0.2848]], "relaxed_in": "r²SCAN", "starting_structure": "a calculated one from the Alexandria database"}, "values": {"electron_mass_mₑ": 0.6, "electron_masses_by_direction_mₑ": {"along c": 0.56, "along b": 0.62, "along a": 0.64}, "electron_density_of_states_mass_mₑ": 0.6, "effective_density_of_conduction_states_at_300_K_per_cm3": 1.2e+19, "conduction_bottom_at": "Γ", "distance_to_the_next_conduction_band_eV": 1.63, "hole_mass_mₑ": 4.4, "hole_masses_by_direction_mₑ": {"along c": 1.6, "along a": 19, "along b": "over 50"}, "hole_density_of_states_mass_mₑ": 12, "effective_density_of_valence_states_at_300_K_per_cm3": 1.1e+21, "valence_top_at": "zone-boundary point k = (0.5, 0.5, 0)", "distance_to_the_next_valence_band_eV": 0.14}, "ground_state": {"method": "r²SCAN", "program": "dft", "energy_above_hull_meV_per_atom": 37, "magnetic_order": "none"}, "notes_on_the_results": {"notes": ["Holes, whose edge lies at the zone-boundary point k = (0.5, 0.5, 0): 1.62 mₑ along c, 18.9 along a and 300 along b, with a harmonic mean of 4.44. Their density-of-states mass, with all bands and valleys, is 12.3 mₑ. At the edge's own wavevector, the next band lies 0.33 eV lower. Among the states within 0.1 eV of the edge, that vertical distance falls to about 0.14 eV."]}, "run_times": {"this_property": ["r²SCAN single point with band energies, 3 runs (12 atoms, 72 k-points): from 3 s (bands at 1 k-point) to 7 s (bands at 77 k-points) on 4 vCPUs (AMD EPYC), summing to 17 s.", "r²SCAN single point with band energies, 3 runs (12 atoms, 72 k-points): from 8 s (bands at 289 k-points) to 15 s (bands at 320 k-points) on 16 vCPUs, summing to 33 s.", "BoltzTraP2, band interpolation and Boltzmann transport (12 atoms, 5 bands, 388 irreducible k-points): 6 s on 4 vCPUs (Intel Xeon).", "Together these used 10 vCPU-minutes."]}}